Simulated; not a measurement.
{"formula": "Sr2PmPaS6", "space_group": "P2_1/c", "property": "relaxed structure and formation energy", "method": {"name": "r²SCAN+rVV10", "program": "our DFT code", "known_error": "On compounds of Pa to Cm in our tests, with or without rVV10, it missed over 50 measured formation enthalpies by 0.07 to 0.08 eV per atom and 147 volumes by 2.2% on average. Its competing phases and elements may have used any of our builds. Put on one zero, their energies agreed within 0.13 meV per atom in nine of ten, but about one magnetic run in fifty ended in another state."}, "notes": ["A learned potential took the relaxation's first steps, and DFT finished it. No distortion of lower symmetry was looked for, except any that an order of spins or orbitals brings, so the crystal may be unstable against one.", "The values with spin–orbit coupling rest on a further run, with no atom moved. All the others leave it out. With Pa to Cm we haven't tested the coupling's effect on the formation energy against measurement, and it can differ much between functionals and between programs.", "The hull is built from a list of measured and predicted phases of these elements, in the same method. Most of those were relaxed by a learned potential and then loosely by DFT, which in a few left the potential's cell as it was.", "The density takes Pm's mass number as 145.", "A label such as S1 counts that element's sites, in the structure's order.", "Our list of phases has no other structure of this formula, so none was compared.", "Few compounds of Pa have been made, so a missing competing phase is likelier than usual.", "Pm is calculated as trivalent, with its 4f electrons held in the core, so their moment and levels are left out. Its PAW file is pslibrary's, regenerated with an added f projector that was set by agreement with VASP.", "Holding 4f in the core leaves false steps in formation energy from one lanthanide to the next. The energy above the hull mostly cancels these steps. A frozen 4f shell overstates the lanthanides' contraction. In our r²SCAN tests against measured cells, insulators' volumes were typically 2% too large with Pr or Nd and 1 to 2% too small with Dy to Tm, against 0.5% too large with Y, La or Lu.", "In our tests on compounds of Th, Pa and U, spin–orbit coupling's change in the formation energy was up to 0.08 eV per atom more positive in VASP than in our DFT code.", "The gap in r²SCAN+rVV10 is usually too narrow, but the 4f levels that are left out, above all Pr's and Tb's, can really lie inside a wide gap, and make the real one narrower still.", "With spin–orbit coupling a gap in r²SCAN+rVV10 is usually too narrow, so it needn't be nearer the real one than the gap without.", "Its values with spin–orbit coupling are our DFT code's without it, plus the changes that VASP finds in r²SCAN, since our DFT code can't add it with our PAW files that hold 4f electrons in the core."], "structure": {"cell": {"a": 6.949, "b": 7.501, "c": 12.309, "beta": 124.23}, "sites": [["Sr", "4e", 0.2208, 0.0831, 0.7494], ["Pm", "2a", 0, 0, 0], ["Pa", "2d", 0.5, 0, 0.5], ["S", "4e", 0.1309, 0.1851, 0.4376], ["S", "4e", 0.2566, 0.7002, 0.4336], ["S", "4e", 0.3817, 0.0434, 0.2574]], "relaxed_in": "r²SCAN+rVV10", "before_relaxation": {"source": "a calculated one from the Alexandria database", "space_group": "P2_1/c", "cell": {"a": 7.031, "b": 7.528, "c": 12.417, "beta": 124.32}, "sites": [["Sr", "4e", 0.2204, 0.0798, 0.7485], ["Pm", "2a", 0, 0, 0], ["Pa", "2d", 0.5, 0, 0.5], ["S", "4e", 0.1361, 0.1881, 0.438], ["S", "4e", 0.251, 0.7034, 0.4329], ["S", "4e", 0.3794, 0.0431, 0.2577]]}}, "values": {"formation_energy_eV_per_atom": -2.238, "energy_above_hull_meV_per_atom": 0, "band_gap_eV": 2.26, "gap_is_direct": true, "least_direct_gap_eV": 2.26, "density_g_per_cm3": 4.66, "volume_Å3_per_atom": 26.52, "magnetic_order_without_4f_moments": "none", "formation_energy_with_spin_orbit_eV_per_atom": -2.226, "band_gap_with_spin_orbit_eV": 2.02, "least_direct_gap_with_spin_orbit_eV": 2.02, "dimensions_of_bonding": 3, "is_polar": false, "nearest_neighbours_Å": {"Pa–S": 2.62, "Pm–S": 2.78, "Sr–S": 2.97}, "neighbours": {"Sr": "8 S at 2.97 to 3.64 Å [1 more S at 4.25 Å]", "Pm": "6 S (4 at 2.78 and 2 at 2.79 Å) [PmS₆ octahedron]", "Pa": "6 S (2 at 2.62, 2 at 2.63 and 2 at 2.65 Å) [PaS₆ octahedron]", "S1": "1 Pa at 2.62 Å, 1 Pm at 2.79 Å and 3 Sr (1 at 3.00, 1 at 3.23 and 1 at 3.61 Å)", "S2": "1 Pa at 2.65 Å, 1 Pm at 2.78 Å and 3 Sr (1 at 3.01, 1 at 3.21 and 1 at 3.64 Å)", "S3": "1 Pa at 2.63 Å, 1 Pm at 2.78 Å and 2 Sr at 2.97 and 3.00 Å"}, "lowest_mixture_of_other_formulas": [{"formula": "SrPm2S4", "space_group": "I-42d", "share_of_atoms": 0.35, "formation_energy_eV_per_atom": -2.45, "structure_is_by_analogy": true}, {"formula": "Pa2S5", "space_group": "C2/c", "share_of_atoms": 0.35, "formation_energy_eV_per_atom": -1.776, "structure_is_from": "Alexandria"}, {"formula": "SrS", "space_group": "Fm-3m", "share_of_atoms": 0.3, "formation_energy_eV_per_atom": -2.489, "structure_is_from": "the Materials Project"}], "energy_above_that_mixture_meV_per_atom": -11}, "notes_on_the_results": {"notes": ["Through its 8 S, Sr shares faces with 1 Pm and 1 Pa, edges with 4 Sr, 2 Pm and 2 Pa, and corners with 6 Sr, 1 Pm and 1 Pa. Through its 6 S, Pm shares faces with 2 Sr, edges with 4 Sr, and corners with 2 Sr and 6 Pa. Through its 6 S, Pa shares faces with 2 Sr, edges with 4 Sr, and corners with 2 Sr and 6 Pm.", "The formation energy is relative to fcc Sr (ferromagnetic in r²SCAN+rVV10, unlike the real metal; the moments lower that metal by about 8 meV per Sr atom), double hcp Pm, tetragonal Pa and orthorhombic S₈.", "Promethium and protactinium have no stable isotopes, so this crystal is radioactive.", "No moments survive from a start with parallel spins.", "The band gap is direct, at the zone-boundary point k = (0.5, 0, 0). Here k is in the reciprocal axes of the conventional cell.", "In VASP's r²SCAN, the gap with spin–orbit coupling is 2.03 eV, against 2.27 eV without it. Its band edges weren't searched for again with spin–orbit coupling, so its gap with that may be too wide."]}, "run_times": {"relaxation_and_ground_state": ["The learned potential PET-OMat, first guess at the structure, which DFT may not use (20 atoms): 10 s on 4 vCPUs (Intel Xeon).", "Our DFT code, r²SCAN+rVV10 single point, 2 runs (20 atoms): 14 s (72 k-points) and 20 s (24 k-points, spin-polarised) on 16 vCPUs (Intel Xeon).", "Our DFT code, r²SCAN+rVV10 relaxation (20 atoms, 24 k-points, 5 steps): 14 s on 16 vCPUs (Intel Xeon).", "Our DFT code, r²SCAN+rVV10 single point with band energies, 2 runs (20 atoms, 24 k-points): 32 s (bands at 54 k-points) and 46 s (bands at 47 k-points) on 16 vCPUs (Intel Xeon)."]}}